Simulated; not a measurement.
{"formula": "CsHS2O6F2", "space_group": "C2/c", "property": "relaxed structure and formation energy", "method": {"name": "r²SCAN", "program": "dft", "known_error": "On oxides and halides in our tests, it missed measured formation enthalpies by 0.07 eV per atom and volumes by 1% on average. Its competing phases and elements may have used one too. Put on one zero, their energies agreed within 0.13 meV per atom in nine of ten, but about one magnetic run in fifty ended in another state."}, "notes": ["A learned potential took the relaxation's first steps, and DFT finished it. No distortion of lower symmetry was looked for, except any that an order of spins or orbitals brings, so the crystal may be unstable against one.", "The hull is built from a list of measured and predicted phases of these elements, in the same method. Most of those were relaxed by a learned potential and then loosely by DFT, which in a few left the potential's cell as it was.", "A label such as O1 counts that element's sites, in the structure's order.", "Our list of phases has no other structure of this formula, so none was compared.", "The gap in r²SCAN is typically 20 to 30% too narrow, by our tests."], "structure": {"cell": {"a": 13.642, "b": 7.655, "c": 9.483, "beta": 129.38}, "sites": [["Cs", "4e", 0, 0.1156, 0.25], ["H", "4c", 0.25, 0.25, 0], ["S", "8f", 0.1711, 0.3474, 0.7179], ["O", "8f", 0.0768, 0.2142, 0.6455], ["O", "8f", 0.2193, 0.3853, 0.6245], ["O", "8f", 0.2263, 0.1641, 0.0811], ["F", "8f", 0.1015, 0.4784, 0.2015]], "relaxed_in": "r²SCAN", "before_relaxation": {"source": "a calculated one from the Materials Project", "space_group": "C2/c", "cell": {"a": 13.544, "b": 7.839, "c": 9.564, "beta": 128.47}, "sites": [["Cs", "4e", 0, 0.1157, 0.25], ["H", "4c", 0.25, 0.25, 0], ["S", "8f", 0.1699, 0.3458, 0.7191], ["O", "8f", 0.0754, 0.2145, 0.6498], ["O", "8f", 0.2181, 0.3825, 0.6246], ["O", "8f", 0.2279, 0.1628, 0.0825], ["F", "8f", 0.0986, 0.4809, 0.2029]]}}, "values": {"formation_energy_eV_per_atom": -1.701, "energy_above_hull_meV_per_atom": 0, "cohesive_energy_eV_per_atom": 4.01, "band_gap_eV": 6.64, "gap_is_direct": false, "least_direct_gap_eV": 6.66, "density_g_per_cm3": 2.88, "volume_Å3_per_atom": 15.95, "magnetic_order": "none", "dimensions_of_bonding": 3, "is_polar": false, "nearest_neighbours_Å": {"H–O": 1.2, "S–O": 1.43, "S–F": 1.59, "Cs–O": 3.13}, "neighbours": {"Cs": "10 O at 3.13 to 3.51 Å and 2 F at 3.26 Å", "H": "2 O at 1.20 Å (180° apart)", "S": "3 O (2 at 1.43 and 1 at 1.49 Å) and 1 F at 1.59 Å", "O1 and O2": "1 S at 1.43 Å and 2 Cs at 3.13 to 3.51 Å", "O3": "1 H at 1.20 Å, 1 S at 1.49 Å and 1 Cs at 3.42 Å", "F": "1 S at 1.59 Å and 1 Cs at 3.26 Å"}, "shortest_distances_of_other_pairs_Å": {"Cs–S": 3.89}, "lowest_mixture_of_other_formulas": [{"formula": "CsSO3F", "space_group": "P2_1/c", "share_of_atoms": 0.5, "formation_energy_eV_per_atom": -1.993, "structure_is_from": "the Materials Project"}, {"formula": "H2SO4", "space_group": "C2/c", "share_of_atoms": 0.292, "formation_energy_eV_per_atom": -1.193, "structure_is_from": "the Materials Project"}, {"formula": "SO2F2", "space_group": "P4_12_12", "share_of_atoms": 0.208, "formation_energy_eV_per_atom": -1.636, "structure_is_from": "the Materials Project"}], "energy_above_that_mixture_meV_per_atom": -15}, "notes_on_the_results": {"notes": ["The formation energy is relative to bcc Cs, H₂ molecules, orthorhombic S₈, O₂ molecules and F₂ molecules.", "No moments survive from a start with parallel spins.", "The band gap is indirect, from the zone-boundary point k = (1, 0, 0) to Γ. The least direct gap lies at Γ. Here k is in the reciprocal axes of the conventional cell."]}, "run_times": {"relaxation_and_ground_state": ["r²SCAN single point (24 atoms, 3×3×3 k-mesh, spin-polarised): 21 s on 4 vCPUs (AMD EPYC).", "r²SCAN single point (24 atoms, 100 k-points): 8 s on 16 vCPUs (AMD EPYC).", "r²SCAN relaxation (24 atoms, 3×3×3 k-mesh, 8 steps): 11 s on 16 vCPUs (AMD EPYC).", "r²SCAN single point with band energies, 2 runs (24 atoms, 3×3×3 k-mesh): 9 s (bands at 27 k-points) and 11 s (bands at 62 k-points) on 16 vCPUs (AMD EPYC).", "Together these used 12 vCPU-minutes."]}}